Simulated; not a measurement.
{"formula": "Y2Cu(SO4)2(TeO3)2", "space_group": "P-1", "property": "electric field gradients and quadrupole couplings", "method": {"name": "r²SCAN", "program": "dft", "known_error": "In our tests on 74 crystals, none a known magnet or with a U, 83 quadrupole couplings lay typically 10% from the measured ones, but small ones can be far off, and in four salts with nearly degenerate d orbitals Fe's Mössbauer splittings were mostly 1.6 to 3 times too large."}, "notes": ["The gradients are for atoms at rest. Vzz is the tensor's principal value of largest size. A coupling is the size of eQVzz/h, for the isotope's tabulated quadrupole moment Q (Stone, IAEA, INDC(NDS)-0833, 2021). A site's number counts its element's sites in the structure's order.", "Spin–orbit coupling is left out, which can move the gradients at and beside Te. In our tests it moved some heavy elements' by next to nothing, and Bi's in Bi₂Se₃ by over half.", "The gradients are those of the magnetic state, whose order, uneven filling of the orbitals or slight distortion can give a site a gradient or an asymmetry that the structure's symmetry forbids. Where it makes a site's atoms differ, the largest is given. An NQR line leaves out the hyperfine field of that order, which would split it.", "The remaining notes are on the crystal's structure and ground state.", "r²SCAN can choose the wrong magnetic order, or give one to a crystal that really has none."], "caution": "Some of these results are doubtful; see the notes after them.", "values": {"sites": {"Y": {"Vzz_1e21_V_per_m2": 3.27, "asymmetry": 0.81}, "Cu": {"Vzz_1e21_V_per_m2": -16.4, "asymmetry": 0.28, "Vzz_axis": "at 88° to its shortest bond (to O)", "isotope": "63Cu", "quadrupole_coupling_size_MHz": 87.4, "highest_NQR_line_MHz": 44.3}, "Te": {"Vzz_1e21_V_per_m2": -49.4, "asymmetry": 0.18}, "S": {"Vzz_1e21_V_per_m2": -1.84, "asymmetry": 0.85, "isotope": "33S", "quadrupole_coupling_size_MHz": 3.09, "highest_NQR_line_MHz": 1.72}, "O1": {"Vzz_1e21_V_per_m2": 12.6, "asymmetry": 0.23, "isotope": "17O", "quadrupole_coupling_size_MHz": 7.82, "highest_NQR_line_MHz": 2.32}, "O2": {"Vzz_1e21_V_per_m2": 13.0, "asymmetry": 0.08, "isotope": "17O", "quadrupole_coupling_size_MHz": 8.02, "highest_NQR_line_MHz": 2.4}, "O3": {"Vzz_1e21_V_per_m2": 13.1, "asymmetry": 0.19, "isotope": "17O", "quadrupole_coupling_size_MHz": 8.09, "highest_NQR_line_MHz": 2.41}, "O4": {"Vzz_1e21_V_per_m2": 9.44, "asymmetry": 0.47, "isotope": "17O", "quadrupole_coupling_size_MHz": 5.84, "highest_NQR_line_MHz": 1.69}, "O5": {"Vzz_1e21_V_per_m2": 10.2, "asymmetry": 0.09, "isotope": "17O", "quadrupole_coupling_size_MHz": 6.34, "highest_NQR_line_MHz": 1.9}, "O6": {"Vzz_1e21_V_per_m2": 9.48, "asymmetry": 0.84, "isotope": "17O", "quadrupole_coupling_size_MHz": 5.87, "highest_NQR_line_MHz": 1.59}, "O7": {"Vzz_1e21_V_per_m2": 13.6, "asymmetry": 0.09, "isotope": "17O", "quadrupole_coupling_size_MHz": 8.4, "highest_NQR_line_MHz": 2.51}}}, "structure": {"cell": {"a": 5.163, "b": 7.848, "c": 8.132, "alpha": 62.34, "beta": 74.1, "gamma": 85.29}, "sites": [["Y", "2i", 0.0677, 0.2505, 0.5206], ["Cu", "1a", 0, 0, 0], ["Te", "2i", 0.4923, 0.728, 0.1528], ["S", "2i", 0.2565, 0.7461, 0.7507], ["O", "2i", 0.147, 0.5843, 0.7393], ["O", "2i", 0.1412, 0.7438, 0.9368], ["O", "2i", 0.1772, 0.9212, 0.5934], ["O", "2i", 0.2527, 0.928, 0.1562], ["O", "2i", 0.2539, 0.5602, 0.3885], ["O", "2i", 0.2707, 0.1863, 0.7568], ["O", "2i", 0.4477, 0.2607, 0.2861]], "relaxed_in": "r²SCAN", "starting_structure": "a measured one from the Crystallography Open Database"}, "ground_state": {"method": "r²SCAN", "program": "dft", "energy_above_hull_meV_per_atom": 0, "magnetic_order": "antiferromagnetic"}, "notes_on_the_results": {"notes": ["By Löwdin's projections, Cu's d orbitals hold 9.29 electrons, and dxy + dx²−y² − (dxz + dyz)/2 − dz² is −0.62, with z along the axis of Vzz. These counts move charge from anions to cations, so they compare only between sites with like neighbours, and to about 0.03 electron. A positive imbalance makes Vzz more positive, but uneven p orbitals, which aren't counted, often outweigh it.", "Where the asymmetry is near 1, Vzz's sign and axis say little.", "The remaining notes are on the crystal's structure and ground state.", "Without a U, the gap in r²SCAN of a compound with moments on an open d shell can be several times too narrow."]}, "run_times": {"this_property": ["r²SCAN single point with electric field gradients (42 atoms, 80 k-points, spin-polarised): 97 s on 16 vCPUs (Intel Xeon).", "r²SCAN single point (42 atoms, 80 k-points, spin-polarised): 76 s on 16 vCPUs (AMD EPYC).", "Together these used 46 vCPU-minutes."]}}